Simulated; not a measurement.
{"formula": "AgRh(SO4)2", "space_group": "C2/m", "property": "phonon spectrum", "method": {"name": "harmonic phonons by finite displacements in r²SCAN", "program": "Our DFT code for the forces and phonopy 4.13 for the interpolation, with our own scripts for the force constants and sums", "known_error": "In our tests of r²SCAN, 11 of 136 crystals with a measured structure had an imaginary mode, and in 7 crystals whose lowest mode was at 20i to 73i cm⁻¹, VASP's lay within 9 cm⁻¹ of it."}, "notes": ["The force constants are from frozen waves at 6 distinct wavevectors, on a superlattice that is at least 9 Å across.", "The LO–TO splitting is from Born charges and ε∞ found by perturbation theory in our DFT code with r²SCAN.", "The zone's boundary is listed only where a wave doubles the cell.", "A negative frequency is an imaginary one.", "Wavevectors q are in the reciprocal axes of the conventional cell.", "The remaining notes are on the crystal's structure and ground state.", "r²SCAN puts Cu's and Ag's filled d levels too high, so such a compound's gap is typically 0.8 to 1.5 eV too narrow, and can close."], "caution": "Some of these results are doubtful; see the notes after them.", "values": {"has_imaginary_modes": true, "most_imaginary_frequency_cm-1": -35, "most_imaginary_at": "q = (0, 0, 1/2)", "highest_frequency_cm-1": 1270, "optical_frequencies_at_gamma_cm-1": [31, 52, 67, 120, 125, 133, 198, 199, 209, 215, 292, 299, 308, 337, 414, 422, 446, 500, 504, 563, 580, 581, 584, 681, 692, 908, 931, 962, 972, 1021, 1081, 1217, 1270], "frequencies_at_zone_boundary_cm-1": {"q = (0, 0, 1/2)": [-35, 31, 46, 53, 64, 80, 112, 125, 140, 192, 201, 201, 218, 296, 296, 311, 338, 414, 426, 446, 497, 506, 565, 578, 581, 585, 681, 702, 906, 935, 962, 975, 1028, 1082, 1263, 1270], "q = (1, 0, 1/2)": [-5, 64, 78, 99, 105, 106, 130, 139, 152, 174, 211, 217, 245, 248, 267, 320, 330, 363, 422, 446, 481, 516, 567, 581, 589, 599, 674, 713, 914, 941, 966, 983, 1045, 1126, 1227, 1258], "q = (1, 0, 0)": [26, 45, 48, 97, 111, 126, 138, 147, 148, 172, 208, 213, 238, 246, 273, 319, 331, 364, 424, 445, 478, 518, 565, 583, 587, 600, 678, 710, 916, 944, 964, 980, 1043, 1129, 1237, 1248], "q = (1/2, 1/2, 0)": [48, 56, 67, 107, 117, 125, 133, 161, 177, 189, 205, 230, 234, 272, 278, 312, 317, 365, 418, 429, 501, 530, 573, 577, 579, 600, 670, 695, 923, 933, 956, 1024, 1033, 1126, 1239, 1242], "q = (1/2, 1/2, 1/2)": [52, 61, 64, 92, 121, 133, 135, 160, 181, 185, 203, 230, 236, 273, 274, 311, 322, 362, 420, 427, 500, 530, 570, 574, 583, 601, 674, 691, 923, 938, 956, 1023, 1026, 1116, 1238, 1247]}, "dispersion_cm-1": {"(ζ, 0, 0)": {"ζ = 0": [0, 0, 0, 31, 52, 71, 120, 126, 133, 199, 209, 209, 215, 292, 299, 317, 337, 414, 422, 451, 500, 504, 563, 580, 581, 592, 681, 693, 908, 948, 962, 972, 1081, 1126, 1219, 1270], "ζ = 5/12*": [-44, -39, 28, 53, 62, 79, 120, 129, 148, 199, 207, 215, 233, 278, 278, 314, 354, 385, 429, 446, 491, 512, 555, 580, 589, 597, 688, 695, 911, 944, 961, 975, 1059, 1141, 1225, 1261], "ζ = 1/2*": [-40, -28, 29, 55, 66, 87, 119, 131, 155, 195, 206, 219, 238, 267, 275, 317, 356, 374, 429, 445, 488, 514, 554, 581, 590, 598, 686, 699, 912, 944, 961, 976, 1055, 1141, 1227, 1258], "ζ = 1": [26, 45, 48, 97, 111, 126, 138, 147, 148, 172, 208, 213, 238, 246, 273, 319, 331, 364, 424, 445, 478, 518, 565, 583, 587, 600, 678, 710, 916, 944, 964, 980, 1043, 1129, 1237, 1248]}, "(0, ζ, 0)": {"ζ = 0": [0, 0, 0, 31, 64, 67, 120, 125, 133, 198, 199, 209, 215, 299, 308, 327, 337, 413, 422, 446, 504, 506, 563, 581, 584, 585, 681, 692, 931, 962, 972, 1021, 1080, 1081, 1217, 1270], "ζ = 1/2*": [37, 49, 65, 71, 101, 137, 149, 169, 179, 184, 220, 233, 237, 264, 281, 305, 327, 355, 416, 432, 502, 526, 570, 584, 587, 588, 682, 684, 924, 928, 955, 1041, 1056, 1096, 1233, 1248], "ζ = 1": [26, 45, 48, 97, 111, 126, 138, 147, 148, 172, 208, 213, 238, 246, 273, 319, 331, 364, 424, 445, 478, 518, 565, 583, 587, 600, 678, 710, 916, 944, 964, 980, 1043, 1129, 1237, 1248]}, "(0, 0, ζ)": {"ζ = 0": [0, 0, 0, 31, 52, 67, 120, 133, 138, 198, 199, 209, 215, 292, 299, 310, 337, 415, 422, 448, 500, 504, 563, 580, 581, 584, 681, 703, 908, 936, 962, 972, 1028, 1081, 1262, 1270], "ζ = 1/4*": [-24, 19, 28, 49, 61, 66, 122, 128, 137, 195, 201, 204, 218, 293, 299, 310, 338, 415, 424, 447, 498, 505, 564, 579, 581, 585, 681, 702, 907, 936, 962, 973, 1028, 1082, 1263, 1270], "ζ = 1/2": [-35, 31, 46, 53, 64, 80, 112, 125, 140, 192, 201, 201, 218, 296, 296, 311, 338, 414, 426, 446, 497, 506, 565, 578, 581, 585, 681, 702, 906, 935, 962, 975, 1028, 1082, 1263, 1270]}}, "density_of_states": {"bin_width_cm-1": 100, "percent_of_modes": [13, 16, 13, 8, 7, 15, 6, 1, 0, 10, 5, 2, 6], "percent_imaginary": 0.5}, "mean_frequency_cm-1": null, "zero_point_energy_meV_per_atom": null, "vibrational_entropy_J_per_K_mol_atoms": null, "isochoric_heat_capacity_J_per_K_mol_atoms": null}, "structure": {"cell": {"a": 7.941, "b": 5.17, "c": 7.276, "beta": 93.01}, "sites": [["Ag", "2a", 0, 0, 0], ["Rh", "2c", 0, 0, 0.5], ["S", "4i", 0.3664, 0, 0.7134], ["O", "4i", 0.2534, 0, 0.5452], ["O", "4i", 0.2878, 0, 0.8874], ["O", "8j", 0.0211, 0.2646, 0.2943]], "relaxed_in": "r²SCAN", "starting_structure": "a calculated one from the Materials Project"}, "ground_state": {"method": "r²SCAN", "program": "our DFT code", "energy_above_hull_meV_per_atom": 0, "magnetic_order": "none"}, "notes_on_the_results": {"notes": ["There are imaginary modes at 2 of the 6 wavevectors that were calculated. The lowest calculated mode is 35i cm⁻¹ at q = (0, 0, 1/2). It has 68% of its kinetic energy on O and 32% on Ag. O moves furthest. So the crystal would distort at 0 K, unless zero-point motion prevents it. Heat can make such a structure stable, which harmonic phonons can't show. The interpolation between the waves goes down to 49i cm⁻¹, which may be its own error.", "The optical frequencies at Γ are without the shift of the longitudinal modes, which takes none above the highest.", "The sums over the modes don't count as values, since they need every mode to be real. With every imaginary mode, which is 0.5% of all, taken as a real one of the same size, the sums over the zone give a mean frequency of 482 cm⁻¹, a zero-point energy of 89.6 meV per atom, and at 298 K an entropy of 19.2 and a heat capacity of 16.4 J/(K·mol of atoms). The lowest gap in the spectrum runs from 453 to 478 cm⁻¹.", "The dispersion's lines are in the reciprocal axes of the conventional cell, and run from Γ up to the wave that doubles the primitive cell. A point with * is interpolated, which is least sure for the lowest branches, and can make a real mode imaginary. At ζ = 0 the longitudinal modes have their shift for that direction. On a superlattice under 10 Å across, a low mode with * can be off by half or more, as one was in our test of HfVGe. A mode with * that lies below the lowest calculated one may be the interpolation's own error. Here the interpolation may well make the lowest modes too soft."]}, "run_times": {"this_property": ["Our DFT code, r²SCAN single point (12 atoms, 192 k-points): 18 s on 4 vCPUs (AMD EPYC).", "Our DFT code, r²SCAN single point, 100 runs: from 6 s (12 atoms, 192 k-points) to 23 s (24 atoms, 96 k-points) on 16 vCPUs (AMD EPYC), summing to 24 min.", "Our DFT code, r²SCAN DFPT permittivity and Born charges with their ground state (12 atoms, 96 k-points, further k-points of its own for the field's response): 21 s on 16 vCPUs (AMD EPYC).", "phonopy, phonon spectrum and thermal properties from given force constants (12 atoms): 4 s on 4 vCPUs (AMD EPYC).", "phonopy, phonon density of states from given force constants (12 atoms): 2 s on 4 vCPUs (AMD EPYC).", "phonopy, phonon dispersion from given force constants (12 atoms): 2 s on 4 vCPUs (AMD EPYC).", "Together these used 6.4 vCPU-hours."]}}